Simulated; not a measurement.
{"formula": "Cs2PbI3Br", "space_group": "I4mm", "property": "relaxed structure and formation energy", "method": {"name": "r²SCAN+rVV10", "program": "dft"}, "notes": ["A learned potential took the relaxation's first steps, and DFT finished it. No distortion of lower symmetry was looked for, except any that an order of spins or orbitals brings, so the crystal may be unstable against one.", "The values with spin–orbit coupling rest on a further run, with no atom moved. All the others leave it out. In our tests on four compounds of Pb, formation energies lay 0.12 eV per atom below measured enthalpies on average without the coupling, and 0.03 below with it.", "The hull is built from a list of measured and predicted phases of these elements, in the same method. Most of those were relaxed by a learned potential and then loosely by DFT, which in a few left the potential's cell as it was.", "Without spin–orbit coupling, which lowers free atoms of Tl, Pb, Bi and Po, the cohesive energy is too high.", "A label such as Cs1 counts that element's sites, in the structure's order.", "The formation energy is relative to bcc Cs, fcc Pb, solid I₂ and solid Br₂.", "Our list of phases has no other structure of this formula, so none was compared.", "Without spin–orbit coupling, the gap in r²SCAN+rVV10 of a halide of Tl or Pb is typically about 10% too narrow.", "With spin–orbit coupling a gap in r²SCAN+rVV10 is usually too narrow, so it needn't be nearer the real one than the gap without."], "values": {"formation_energy_eV_per_atom": -1.371, "energy_above_hull_meV_per_atom": 72, "cohesive_energy_eV_per_atom": 2.87, "band_gap_eV": 2.11, "gap_is_direct": true, "least_direct_gap_eV": 2.11, "density_g_per_cm3": 4.3, "volume_Å3_per_atom": 51.48, "magnetic_order": "none", "formation_energy_with_spin_orbit_eV_per_atom": -1.328, "band_gap_with_spin_orbit_eV": 1.24, "least_direct_gap_with_spin_orbit_eV": 1.24, "dimensions_of_bonding": 3, "is_polar": true, "nearest_neighbours_Å": {"Pb–Br": 2.94, "Pb–I": 3.12, "Cs–Br": 3.54, "Cs–I": 3.69}, "neighbours": {"Cs1": "5 I (1 at 3.69 and 4 at 3.99 Å) and 4 Br at 4.44 Å", "Cs2": "1 Br at 3.54 Å and 8 I (4 at 4.11 and 4 at 4.42 Å)", "Pb": "1 Br at 2.94 Å and 5 I (4 at 3.12 and 1 at 3.25 Å) [PbBrI₅ octahedron]", "I1": "1 Pb at 3.25 Å and 5 Cs (1 at 3.69 and 4 at 4.42 Å)", "I2": "2 Pb at 3.12 Å (175° apart) and 4 Cs (2 at 3.99 and 2 at 4.11 Å)", "Br": "1 Pb at 2.94 Å and 5 Cs (1 at 3.54 and 4 at 4.44 Å)"}, "lowest_mixture_of_other_formulas": [{"formula": "CsPbI3", "space_group": "Pnma", "share_of_atoms": 0.714, "formation_energy_eV_per_atom": -1.196, "structure_is_from": "the Materials Project"}, {"formula": "CsBr", "space_group": "Pm-3m", "share_of_atoms": 0.286, "formation_energy_eV_per_atom": -2.06, "structure_is_from": "the Materials Project"}], "energy_above_that_mixture_meV_per_atom": 72}, "structure": {"cell": {"a": 6.225, "c": 18.599}, "sites": [["Cs", "2a", 0, 0, 0], ["Cs", "2a", 0, 0, 0.2786], ["Pb", "2a", 0, 0, 0.6273], ["I", "2a", 0, 0, 0.8018], ["I", "4b", 0, 0.5, 0.1344], ["Br", "2a", 0, 0, 0.4692]], "relaxed_in": "r²SCAN+rVV10", "before_relaxation": {"source": "a calculated one from the Open Quantum Materials Database", "space_group": "I4mm", "cell": {"a": 6.334, "c": 18.907}, "sites": [["Cs", "2a", 0, 0, 0], ["Cs", "2a", 0, 0, 0.2842], ["Pb", "2a", 0, 0, 0.6297], ["I", "2a", 0, 0, 0.8039], ["I", "4b", 0, 0.5, 0.1376], ["Br", "2a", 0, 0, 0.4721]]}}, "notes_on_the_results": {"notes": ["Through its 5 I and 1 Br, Pb shares corners with 4 Pb (Pb–I–Pb 175°). That count leaves out Cs.", "No moments survive from a start with parallel spins.", "The band gap is direct, at the zone-boundary point k = (0.5, 0.5, 0). Here k is in the reciprocal axes of the conventional cell."], "on_the_method": {"known_error": "On compounds with a large volume per atom in our tests, it missed measured formation enthalpies by 0.06 eV per atom and volumes by 1.7% on average. Its competing phases and elements may have used any of our builds. Put on one zero, their energies agreed within 0.13 meV per atom in nine of ten, but about one magnetic run in fifty ended in another state."}}, "run_times": {"relaxation_and_ground_state": ["The learned potential PET-MAD, first guess at the structure, which DFT may not use (7 atoms): 10 s on 4 vCPUs (AMD EPYC).", "r²SCAN+rVV10 single point, 2 runs (7 atoms, 32 k-points): 10 s and 15 s (spin-polarised) on 4 vCPUs (Intel Xeon).", "r²SCAN+rVV10 relaxation (7 atoms, 32 k-points, 7 steps): 29 s on 4 vCPUs (Intel Xeon).", "r²SCAN+rVV10 relaxation (7 atoms, 100 k-points, 5 steps): 15 s on 16 vCPUs (AMD EPYC).", "r²SCAN+rVV10 single point with band energies, 6 runs (7 atoms, 32 k-points): from 12 s (bands at 7 k-points) to 25 s (bands at 39 k-points) on 4 vCPUs (Intel Xeon), summing to 97 s.", "r²SCAN+rVV10+SOC single point with band energies, 2 runs (7 atoms, 32 k-points): 10 s (bands at 7 k-points) and 21 s (with a search for the band edges over many further k-points) on 16 vCPUs (Intel Xeon).", "Together these used 23 vCPU-minutes."]}}